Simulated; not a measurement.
{"formula": "SrMgGe2O6", "space_group": "C2/c", "property": "relaxed structure and formation energy", "method": {"name": "r²SCAN", "program": "dft", "known_error": "On oxides and halides in our tests, it missed measured formation enthalpies by 0.07 eV per atom and volumes by 1% on average. Its competing phases and elements may have used any of our builds. Put on one zero, their energies agreed within 0.13 meV per atom in nine of ten, but about one magnetic run in fifty ended in another state."}, "notes": ["A learned potential took the relaxation's first steps, and DFT finished it. No distortion of lower symmetry was looked for, except any that an order of spins or orbitals brings, so the crystal may be unstable against one.", "The hull is built from a list of measured and predicted phases of these elements, in the same method. Most of those were relaxed by a learned potential and then loosely by DFT, which in a few left the potential's cell as it was.", "A label such as O1 counts that element's sites, in the structure's order.", "The formation energy is relative to fcc Sr (ferromagnetic in r²SCAN, unlike the real metal; the moments lower that metal by about 8 meV per Sr atom), hcp Mg, diamond Ge and O₂ molecules.", "The gap in r²SCAN is typically 20 to 30% too narrow, by our tests."], "structure": {"cell": {"a": 10.206, "b": 10.436, "c": 5.815, "beta": 110.45}, "sites": [["Sr", "4e", 0, 0.1122, 0.25], ["Mg", "4e", 0, 0.7722, 0.25], ["Ge", "8f", 0.1927, 0.4197, 0.1942], ["O", "8f", 0.1057, 0.28, 0.0791], ["O", "8f", 0.125, 0.0937, 0.6942], ["O", "8f", 0.1485, 0.4628, 0.4565]], "relaxed_in": "r²SCAN", "before_relaxation": {"source": "a calculated one from the Alexandria database", "space_group": "C2/c", "cell": {"a": 10.459, "b": 10.456, "c": 5.904, "beta": 110.85}, "sites": [["Sr", "4e", 0, 0.1144, 0.25], ["Mg", "4e", 0, 0.7712, 0.25], ["Ge", "8f", 0.1967, 0.4195, 0.1937], ["O", "8f", 0.1068, 0.2803, 0.0786], ["O", "8f", 0.1229, 0.0942, 0.6919], ["O", "8f", 0.1529, 0.4617, 0.4558]]}}, "values": {"formation_energy_eV_per_atom": -2.343, "energy_above_hull_meV_per_atom": 112, "cohesive_energy_eV_per_atom": 5.17, "band_gap_eV": 3.86, "gap_is_direct": false, "least_direct_gap_eV": 4.05, "density_g_per_cm3": 4.04, "volume_Å3_per_atom": 14.51, "magnetic_order": "none", "dimensions_of_bonding": 3, "is_polar": false, "nearest_neighbours_Å": {"Ge–O": 1.72, "Mg–O": 1.92, "Sr–O": 2.44}, "neighbours": {"Sr": "6 O (2 at 2.44, 2 at 2.46 and 2 at 2.58 Å)", "Mg": "4 O (2 at 1.92 and 2 at 1.99 Å) [MgO₄, with angles of 91, 101, 102 and 147°]", "Ge": "4 O at 1.72 to 1.79 Å [GeO₄ tetrahedron, angles 105 to 115°]", "O1": "1 Ge at 1.72 Å, 1 Mg at 1.92 Å and 1 Sr at 2.44 Å", "O2": "1 Ge at 1.75 Å, 1 Mg at 1.99 Å and 2 Sr at 2.46 and 2.58 Å", "O3": "2 Ge at 1.78 and 1.79 Å (140° apart)"}, "shortest_distances_of_other_pairs_Å": {"Sr–Mg": 3.15, "Mg–Ge": 3.32, "Ge–Ge": 3.36, "Sr–Ge": 3.64, "Sr–Sr": 3.73}, "lowest_mixture_of_other_formulas": [{"formula": "MgGeO3", "space_group": "C2/c", "share_of_atoms": 0.5, "formation_energy_eV_per_atom": -2.351, "structure_is_from": "the Materials Project"}, {"formula": "SrGeO3", "space_group": "P-1", "share_of_atoms": 0.5, "formation_energy_eV_per_atom": -2.521, "structure_is_from": "the Materials Project"}], "energy_above_that_mixture_meV_per_atom": 93}, "notes_on_the_results": {"notes": ["Through its 6 O, Sr shares edges with 2 Sr and 3 Mg, and corners with 6 Ge. Through its 4 O, Mg shares edges with 3 Sr, and corners with 4 Ge. Through its 4 O, Ge shares corners with 3 Sr, 2 Mg and 2 Ge (Ge–O–Ge 140°).", "The crystal lies 112 meV per atom above another structure of this formula, one built by analogy with a form of CaMgGe₂O₆, in space group C2/c too but with its atoms arranged differently. That structure has a formation energy of −2.456 eV per atom and 12.5 Å³ per atom, and is listed with 20 atoms in its primitive cell. On its own mesh of k-points, that structure's gap is 4.1 eV in r²SCAN.", "No moments survive from a start with parallel spins.", "The band gap is indirect, from the zone-boundary point k = (0, 1, 0) to Γ. The least direct gap lies at Γ. Here k is in the reciprocal axes of the conventional cell."]}, "run_times": {"relaxation_and_ground_state": ["The learned potential PET-MAD, first guess at the structure, which DFT may not use (20 atoms): 13 s on 4 vCPUs (AMD EPYC).", "r²SCAN single point (20 atoms, 36 k-points, spin-polarised): 21 s on 4 vCPUs (AMD EPYC).", "r²SCAN single point (20 atoms, 144 k-points): 9 s on 16 vCPUs (AMD EPYC).", "r²SCAN relaxation (20 atoms, 36 k-points, 6 steps): 12 s on 16 vCPUs (AMD EPYC).", "r²SCAN single point with band energies (20 atoms, 36 k-points, bands at 88 k-points): 13 s on 16 vCPUs (AMD EPYC).", "r²SCAN single point with band energies, 2 runs (20 atoms, 36 k-points): 14 s (bands at 19 k-points) and 14 s (bands at 9 k-points) on 4 vCPUs (AMD EPYC).", "Together these used 13 vCPU-minutes."]}}